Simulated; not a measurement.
{"formula": "CaCuP4O12", "space_group": "C2/c", "property": "lattice thermal conductivity", "of": {"temperature_K": 600}, "method": {"name": "the phonons' Boltzmann equation with three-phonon, four-phonon and isotope scattering but none by spins, and wave-like tunnelling between branches, on forces from r²SCAN", "program": "The DFT code, phono3py 4.13 and FourPhonon 1.3, with our own scripts for the force constants", "known_error": "In our tests near 300 K, some in PBEsol, crystals that were too anharmonic for this method or had imaginary modes came out at 0.3 to 4 times the measured value."}, "notes": ["The crystal is taken as perfectly ordered, and any mixing of its elements on one kind of site, as in a solid solution, would usually lower the conductivity, and greatly if their masses differ widely.", "The forces are those of the antiferromagnetic state that was calculated, at 0 K. Heat that the spins carry is left out, and so is their scattering of phonons. That scattering would lower the lattice's part, above all where the spins are disordered. In our test at 300 K, MnF₂, MnO and MnTe, and NiO and Fe₂O₃ with a U, came out at 0.7 to 1.4 times their measured conductivities, but Cr₂O₃ at 3.4 times.", "An element's sites are numbered in the order in which the structure lists them.", "Wavevectors q are in the reciprocal axes of the conventional cell.", "The remaining notes are on the crystal's structure and ground state.", "r²SCAN can choose the wrong magnetic order, or give one to a crystal that really has none."], "caution": "Some of these results are doubtful; see the notes after them.", "values": {"conductivity_W_per_m_K": null}, "structure": {"cell": {"a": 12.23, "b": 8.672, "c": 9.71, "beta": 117.7}, "sites": [["Ca", "4e", 0, 0.5538, 0.25], ["Cu", "4c", 0.25, 0.25, 0], ["P", "8f", 0.0063, 0.2182, 0.4704], ["P", "8f", 0.1917, -0.0027, 0.6909], ["O", "8f", 0.0436, 0.3594, 0.4194], ["O", "8f", 0.0488, 0.2327, 0.9206], ["O", "8f", 0.0872, 0.1201, 0.1791], ["O", "8f", 0.1235, 0.1056, 0.5427], ["O", "8f", 0.2146, 0.4074, 0.8391], ["O", "8f", 0.2417, 0.0825, 0.8388]], "relaxed_in": "r²SCAN", "starting_structure": "a calculated one from the Materials Project"}, "ground_state": {"method": "r²SCAN", "program": "dft", "energy_above_hull_meV_per_atom": 12, "magnetic_order": "antiferromagnetic"}, "notes_on_the_results": {"notes": ["The conductivity isn't settled, since at 600 K the calculated widths of its phonons are on average 8.1% of their frequencies, and we trust this perturbation theory only up to 8%. Without four-phonon scattering, whose calculated rates are unsure once they are so high, the mean width would be 4.2%. The fitted force constants give no imaginary phonon.", "The solution itself came to 1.23 W/(m K), as a mean over directions. That and the figures below may be far off, and count as no values. In our tests, crystals that were too anharmonic mostly came out at 0.4 to 0.9 times their measured conductivities, but CuI at 4 times. The force constants were fitted to the forces in 70 randomly displaced supercells, with Born charges found by perturbation theory with PBEsol+U, on the crystal as relaxed in that, with a U of 7 eV on Cu.", "By direction, the solution came to 1.21 W/(m K) along a, 1.36 along b and 1.10 along c.", "The heat capacity is 2.78 MJ/(m³ K). In displacements as large as classical thermal motion's, the cubic forces are 19% of the harmonic ones. The strongest bonds set that figure, which says little of a loosely held atom. Over all the modes, most of which carry little heat, the phonons' widths are on average 8.1% of their frequencies, and would be 4.2% without four-phonon scattering. Four-phonon collisions make 31% of the scattering of those that carry the heat.", "Half of the heat is carried by phonons below 47 cm⁻¹, and nine tenths below 271, in a spectrum that reaches 1340 and whose widest gap runs from 1135 to 1234. Half is carried by free paths of over 5.1 nm, in modes that hold 0.42% of the heat capacity. Half is carried by phonons that are faster than 2.7 km/s, and half by those that live longer than 1.7 ps. These medians follow whichever modes still carry the heat, so more scattering can raise them.", "By frequency, in steps of 100 cm⁻¹ from zero, the shares of the heat are 74, 11, 6, 2, 1 and 2%, with 4% above 600. By branch, counted from the lowest at each wavevector, the first 6 carry 26, 28, 14, 2, 1 and 1%, and the other 102 together 28%.", "These are the 8 modes with the largest shares of the heat on this mesh of 150 wavevectors, each with its number of equivalent wavevectors, its frequency, speed and lifetime, and their joint share: branch 2 at q = (0, 0, 1/5), ×2, 25 cm⁻¹, 5.1 km/s, 8.6 ps, 9.1%; branch 1 at q = (1/3, 0, 0), ×2, 14 cm⁻¹, 4.8 km/s, 5.8 ps, 6.4%; branch 3 at q = (0, 1/5, 0), ×2, 47 cm⁻¹, 5.7 km/s, 3.1 ps, 4.2%; branch 1 at q = (0, 0, 1/5), ×2, 24 cm⁻¹, 4.9 km/s, 4.0 ps, 3.9%; branch 3 at q = (1/3, 0, −1/5), ×2, 47 cm⁻¹, 4.5 km/s, 3.2 ps, 3.2%; branch 2 at q = (1/3, 0, 0), ×2, 33 cm⁻¹, 3.1 km/s, 5.2 ps, 2.5%; branch 2 at q = (1/3, 1/5, 0), ×4, 42 cm⁻¹, 3.0 km/s, 3.5 ps, 2.3%; branch 1 at q = (1/3, 1/5, −1/5), ×4, 34 cm⁻¹, 2.7 km/s, 3.7 ps, 2.1%. The modes nearest Γ also stand for the longer waves that the mesh misses, so their shares, and those of the lowest frequencies, depend on the mesh. The four-phonon rates are sampled at random, so the lifetime and share of a mode that is scattered mostly that way can be far off.", "It would be 28% higher without four-phonon scattering, the same with one isotope of each element, and the same by relaxation times. Tunnelling between modes gives 59% of it, or 0.73 W/(m K), which is left out of the shares of the heat above. Our own correction for the longest sound waves, which phono3py's mesh samples poorly, gives 8% of the conductivity. In grains of 100 nm, whose walls scatter every phonon, it is 1.17 W/(m K), or 95% as much. That includes 0.73 W/(m K) of tunnelling, which was calculated again with the walls' scattering added to the modes' widths. Of the heat in those grains, tunnelling aside, half is carried below 49 cm⁻¹ and nine tenths below 307, and the lowest three branches carry 65%. With tunnelling, the conductivity within such a grain is 1.13 W/(m K) along a, 1.33 along b and 1.05 along c. Tunnelling isn't calculated again for the mean values without four-phonon scattering and with one isotope of each element, but is held at 0.73 W/(m K).", "By the fitted force constants, the lowest optical mode at Γ is 78 cm⁻¹, with 75% of its kinetic energy on O (32% on O4 and 18% on O1), 14% on P and 11% on Ca; and the lowest mode of the waves that double the cell, at the zone-boundary point q = (1, 0, 0), is 44 cm⁻¹, with 55% of its kinetic energy on O (15% on O6 and 14% on O4), 31% on P (21% on P2 and 11% on P1) and 14% on Ca. A mode can be low because its atoms are heavy, so these shares needn't show which atom is held most loosely.", "At 600 K its phonons are strongly damped. Heat then also shifts their frequencies, which is left out, and can change the value by a third or more.", "A separate calculation of its harmonic spectrum, by frozen waves, found no imaginary mode at its own wavevectors.", "The remaining notes are on the crystal's structure and ground state.", "Without a U, the gap in r²SCAN of a compound with moments on an open d shell can be several times too narrow."]}, "run_times": {"this_property": ["Drawing of randomly displaced supercells: 6 s on 4 vCPUs (AMD EPYC).", "r²SCAN single point, 74 runs (spin-polarised): from 18 s (108 atoms, 4 k-points) to 2.5 min (180 atoms, 9 k-points) on 16 vCPUs (AMD EPYC), summing to 78 min.", "PBEsol+U single point, 3 runs (36 atoms, spin-polarised): from 12 s (3×3×3 k-mesh) to 33 s (84 k-points) on 16 vCPUs (AMD EPYC), summing to 60 s.", "PBEsol+U search for the lowest filling of the orbitals (36 atoms, 9 k-points, spin-polarised, light settings): 2.0 min on 4 vCPUs (AMD EPYC).", "PBEsol+U relaxation (36 atoms, 3×3×3 k-mesh, spin-polarised, 11 steps): 45 s on 16 vCPUs (AMD EPYC).", "PBEsol+U single point with band energies, 3 runs (36 atoms, 84 k-points, spin-polarised): from 52 s (bands at 34 k-points) to 81 s (bands at 140 k-points) on 16 vCPUs (AMD EPYC), summing to 3.2 min.", "PBEsol+U DFPT permittivity and Born charges with their ground state (36 atoms, 45 k-points, further k-points of its own for the field's response, spin-polarised): 2.8 min on 16 vCPUs (AMD EPYC).", "phono3py and FourPhonon, phonon Boltzmann transport with three-phonon scattering and randomly sampled four-phonon processes, after a fit of force constants to given forces (36 atoms, 150 three-phonon q-points): 15 min on 16 vCPUs (AMD EPYC).", "Together these used 27 vCPU-hours."]}}